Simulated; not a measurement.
{"material": "NbPd₃ on 4H-SiC(0001)", "family": "contacts to silicon carbide", "design": {"semiconductor": "4H-SiC", "face": "(0001)", "contact": "NbPd3"}, "name": "NbPd₃ on 4H-SiC(0001)", "semiconductor": "4H-SiC", "semiconductor_face": "(0001)", "contact": "NbPd3", "contact_structure": "relaxed from COD 1538101", "contact_space_group": "I4/mmm", "spin": "none, so any magnetic order is left out", "terminating_element": null, "segregated_element": null, "method": "Periodic cells of alternating semiconductor and contact, each with two interfaces and its own orientation of the contact, which takes the strain. The learned potential PET-MAD chose each cell's endings and arrangement. Our DFT code then relaxed all but the semiconductor's middle in r²SCAN (PAW, 480 eV). A barrier joins r²SCAN's Fermi level to the bulk's HSE06 band edges through the electrostatic potential in that middle, with spin–orbit coupling in the valence edge. It is the named face's, and the interface energy is the mean of that face's and the opposite one's. The interface energy is against the bulk semiconductor and the strained contact, whose strain energy is the learned potential's, at the chemical potentials given, which are in the middle of any range that is left free, and against the pure element for any added atoms. That with no reservoir has each cell at the potentials that favour it least, of those that the two crystals allow. A relaxation has settled once its forces are under 0.12 eV/Å and the next step promises under 0.03 eV, or once they are under 0.35 eV/Å and two steps have gained under 0.03 eV.", "check_against_measurements": {"summary": "This method failed its comparison with measurements on such contacts. Against 8 published barriers of cleanly laid or reacted contacts on bare 6H-SiC, it was 0.39 eV off (root mean square), and 0.18 eV too high on average. Seven more, on oxygen-covered 3C-SiC, were 0.71 eV too low. Over all 15, the difference between two contacts was 0.51 eV off, which is worse than the 0.41 eV of predicting none, and had the right sign in only 12 of 23 pairs that differ by 0.2 eV or more. Most compounds, and interface energies, are unchecked. The calculated gaps are 0.11 to 0.14 eV under the measured ones in Hara's thesis (Kyoto University). So these values are this method's, and aren't known to be a real contact's.", "properties": {}}, "notes": ["with one cell, the barrier is that of the arrangement found, and another search could give a different one", "on this polar face the barrier is rough, as the potential's slope in the semiconductor's middle is followed in a straight line to the face", "every interface is clean and at 0 K; the search lets the outer 3 to 4 Å of each crystal mix, which for a reactive metal can take up most or all of the contact, as that may be only 11 Å thick", "the search is short and can miss the lowest arrangement, and the barriers have no image lowering or band bending", "the k-mesh is shifted to leave out the zone's centre, so states at a band's very edge aren't sampled; a negative barrier means that the Fermi level lies in the band, and its size is rough", "VASP supplied the band edges' small steps from the k-mesh to the true extrema, and the spin–orbit shift", "the search could add or remove outer atoms, so the element that meets the contact needn't be the one that usually ends this face"], "electron_barrier_eV": 1.82, "hole_barrier_eV": 1.31, "hse06_band_gap_eV": 3.14, "interface_energy_J_per_m2": 1.35, "interface_energy_with_no_reservoir_J_per_m2": 1.99, "values_are": "means over the cells", "cells_without_a_result": 0, "barrier_standard_error_eV": 0.27, "barrier_standard_error_is": "from the 0.27 eV by which such a contact's cells usually scatter", "chemical_potentials_against_the_elements_eV": {"Si": -0.36, "C": -0.36, "Nb": -0.89, "Pd": -0.3}, "cells": [{"contact_face": "(001)", "contact_strains_percent": [0.4, -3.4], "area_angstrom2": 73.7, "formula": "C72Nb15Pd54Si81", "electron_barrier_eV": 1.82, "hole_barrier_eV": 1.31, "interface_energy_J_per_m2": 1.35, "rough_electron_barrier_at_the_opposite_face_eV": 1.25, "k_mesh": [6, 2, 1], "largest_force_eV_per_angstrom": 0.114, "relaxation_settled": true, "thickest_mixed_layer_angstrom": 0.0, "contact_atoms": 69, "contact_atoms_over_3.6_angstrom_from_the_semiconductors": 50, "structure_from_the_learned_potential": {"lattice_angstrom": [[0.0, 5.327, 0.0], [-13.841, -2.664, 0.0], [-2.83, -1.757, 36.468]], "species": ["Nb", "Nb", "Nb", "Nb", "Nb", "Pd", "Pd", "Pd", "Pd", "Pd", "Pd", "Pd", "Pd", "Pd", "Pd", "Pd", "Pd", "Pd", "Pd", "Si", "Si", "Si", "Si", "Si", "Si", "Si", "Si", "Si", "C", "C", "C", "C", "C", "C", "C", "C", "C", "Si", "Si", "Si", "Si", "Si", "Si", "Si", "Si", "Si", "C", "C", "C", "C", "C", "C", "C", "C", "C", "Si", "Si", "Si", "Si", "Si", "Si", "Si", "Si", "Si", "C", "C", "C", "C", "C", "C", "C", "C", "C", "Si", "Si", "Si", "Si", "Si", "Si", "Si", "Si", "Si", "C", "C", "C", "C", "C", "C", "C", "C", "C", "Si", "Si", "Si", "Si", "Si", "Si", "Si", "Si", "Si", "C", "C", "C", "C", "C", "C", "C", "C", "C", "Si", "Si", "Si", "Si", "Si", "Si", "Si", "Si", "Si", "C", "C", "C", "C", "C", "C", "C", "C", "C", "Si", "Si", "Si", "Si", "Si", "Si", "Si", "Si", "Si", "C", "C", "C", "C", "C", "C", "C", "C", "C", "Si", "Si", "Si", "Si", "Si", "Si", "Si", "Si", "Si", "C", "C", "C", "C", "C", "C", "C", "C", "C", "Si", "Si", "Si", "Si", "Si", "Si", "Si", "Si", "Si", "Pd", "Pd", "Pd", "Pd", "Pd", "Pd", "Pd", "Pd", "Pd", "Pd", "Pd", "Pd", "Pd", "Pd", "Pd", "Nb", "Nb", "Nb", "Nb", "Nb", "Pd", "Pd", "Pd", "Pd", "Pd", "Pd", "Pd", "Pd", "Pd", "Pd", "Pd", "Pd", "Pd", "Pd", "Pd", "Nb", "Nb", "Nb", "Nb", "Nb", "Pd", "Pd", "Pd", "Pd", "Pd", "Pd", "Pd", "Pd", "Pd", "Pd"], "cartesian_positions_angstrom": [[-0.918, 2.185, -13.664], [-3.671, -0.478, -13.663], [-11.986, 2.229, -13.63], [-6.448, 2.233, -13.629], [-9.211, -0.548, -13.561], [-6.428, -0.397, -13.56], [-12.008, -0.399, -13.56], [-9.219, 2.043, -13.508], [-3.7, 2.182, -13.436], [-0.898, 4.845, -13.432], [-7.469, 1.059, -11.324], [-10.984, 1.06, -11.322], [-4.656, 0.53, -11.326], [-13.795, 0.53, -11.323], [-1.886, 1.044, -11.317], [-2.722, 3.707, -11.315], [-12.008, -1.634, -11.191], [-6.445, 3.695, -11.189], [-9.227, 3.271, -11.159], [-3.407, 1.935, -9.766], [-1.205, 4.599, -9.767], [-4.584, 4.102, -9.765], [-0.027, 1.439, -9.764], [-5.895, 1.91, -9.754], [-12.557, 1.91, -9.75], [-9.225, 1.422, -9.704], [-10.482, -0.695, -9.7], [-7.972, -0.694, -9.699], [-3.084, 1.77, -7.895], [-1.531, 4.433, -7.897], [-4.608, 4.434, -7.893], [-0.006, 1.77, -7.892], [-6.156, 1.775, -7.882], [-12.3, 1.775, -7.879], [-9.228, 1.777, -7.846], [-10.765, -0.886, -7.847], [-7.691, -0.885, -7.846], [-3.068, 3.548, -7.261], [-1.546, 0.884, -7.261], [-4.615, 0.879, -7.254], [-13.841, 0.879, -7.254], [-6.15, 3.552, -7.246], [-12.305, -1.775, -7.245], [-9.228, 3.548, -7.224], [-7.686, 0.893, -7.226], [-10.769, 0.892, -7.227], [-1.542, 0.887, -5.364], [-12.305, -1.776, -5.354], [-13.842, 0.883, -5.36], [-9.228, -1.776, -5.341], [-10.769, 0.891, -5.343], [-6.15, 3.551, -5.355], [-7.686, 0.892, -5.343], [-3.072, 3.551, -5.365], [-4.614, 0.883, -5.36], [-13.845, -0.891, -4.724], [-10.768, -0.888, -4.718], [-12.308, 1.775, -4.72], [-7.688, -0.888, -4.718], [-9.228, 1.777, -4.714], [-4.61, 4.436, -4.724], [-6.148, 1.776, -4.719], [-1.538, 4.439, -4.726], [-3.077, 1.775, -4.726], [-13.841, -0.888, -2.836], [-10.765, -0.888, -2.836], [-12.303, 1.776, -2.836], [-7.69, -0.888, -2.836], [-9.227, 1.776, -2.836], [-4.614, 4.44, -2.836], [-6.152, 1.776, -2.836], [-1.538, 4.44, -2.836], [-3.076, 1.776, -2.836], [-12.303, 0.0, -2.205], [-9.227, 0.0, -2.205], [-10.765, 2.664, -2.205], [-6.152, 0.0, -2.205], [-7.69, 2.664, -2.205], [-3.076, 0.0, -2.205], [-4.614, 2.664, -2.205], [0.0, 0.0, -2.205], [-1.538, 2.664, -2.205], [-12.303, 0.0, -0.312], [-9.227, 0.0, -0.312], [-10.765, 2.664, -0.312], [-6.152, 0.0, -0.312], [-7.69, 2.664, -0.312], [-3.076, 0.0, -0.312], [-4.614, 2.664, -0.312], [0.0, 0.0, -0.312], [-1.538, 2.664, -0.312], [-13.841, -0.888, 0.312], [-10.765, -0.888, 0.312], [-12.303, 1.776, 0.312], [-7.69, -0.888, 0.312], [-9.227, 1.776, 0.312], [-4.614, 4.44, 0.312], [-6.152, 1.776, 0.312], [-1.538, 4.44, 0.312], [-3.076, 1.776, 0.312], [-13.841, -0.888, 2.199], [-10.765, -0.888, 2.199], [-12.303, 1.776, 2.199], [-7.69, -0.888, 2.199], [-9.227, 1.776, 2.199], [-4.614, 4.44, 2.199], [-6.152, 1.776, 2.199], [-1.538, 4.44, 2.199], [-3.076, 1.776, 2.199], [-1.538, 0.888, 2.83], [-12.303, -1.776, 2.83], [-13.841, 0.888, 2.83], [-9.227, -1.776, 2.83], [-10.765, 0.888, 2.83], [-6.152, 3.552, 2.83], [-7.69, 0.888, 2.83], [-3.076, 3.552, 2.83], [-4.614, 0.888, 2.83], [-1.538, 0.889, 4.727], [-12.302, -1.775, 4.726], [-13.839, 0.889, 4.727], [-9.226, -1.774, 4.726], [-10.764, 0.889, 4.727], [-6.15, 3.553, 4.726], [-7.689, 0.889, 4.728], [-3.074, 3.552, 4.727], [-4.614, 0.888, 4.727], [-13.841, -0.888, 5.349], [-10.764, -0.888, 5.349], [-12.302, 1.778, 5.35], [-7.688, -0.888, 5.349], [-9.227, 1.778, 5.349], [-4.612, 4.44, 5.35], [-6.151, 1.778, 5.349], [-1.536, 4.441, 5.35], [-3.076, 1.777, 5.35], [-12.302, 1.782, 7.242], [-6.152, 1.78, 7.242], [-4.613, 4.441, 7.243], [-10.765, -0.888, 7.241], [-7.689, -0.887, 7.242], [-9.227, 1.779, 7.243], [-1.537, 4.441, 7.244], [-13.84, -0.887, 7.242], [-3.075, 1.778, 7.244], [-9.228, 0.004, 7.862], [-12.302, 0.007, 7.862], [-6.151, 0.006, 7.863], [-1.537, 2.665, 7.867], [-3.075, 0.001, 7.869], [-13.84, 2.663, 7.872], [-4.615, 2.664, 7.871], [-10.764, 2.663, 7.873], [-7.69, 2.663, 7.873], [-12.301, 0.004, 9.76], [-6.157, 0.005, 9.763], [-9.23, 0.007, 9.765], [-1.534, 2.664, 9.775], [-3.081, -0.002, 9.78], [-4.612, 2.659, 9.783], [-13.843, 2.657, 9.787], [-10.768, 2.66, 9.791], [-7.689, 2.661, 9.79], [-7.689, -0.877, 10.386], [-10.769, -0.879, 10.386], [-13.831, -0.889, 10.396], [-4.624, 4.436, 10.405], [-3.075, 1.775, 10.422], [-1.538, 4.436, 10.435], [-6.154, 1.758, 10.459], [-9.229, 1.768, 10.462], [-12.3, 1.753, 10.466], [-10.654, 1.742, 12.596], [-7.905, 1.712, 12.606], [-13.422, 1.862, 12.657], [-5.139, 1.876, 12.679], [-2.332, 4.324, 12.701], [-2.381, 1.662, 12.707], [-5.109, -0.791, 12.725], [-13.443, -0.805, 12.729], [-7.886, -0.946, 12.732], [-10.673, -0.919, 12.739], [-12.04, 0.434, 14.688], [-6.52, 0.435, 14.686], [-9.281, 3.098, 14.676], [-0.973, 0.446, 14.693], [-3.737, 3.105, 14.696], [-9.278, 0.474, 14.709], [-0.97, 3.121, 14.743], [-12.052, -2.259, 14.739], [-3.74, 0.448, 14.745], [-6.505, 3.076, 14.739], [-5.13, -0.894, 16.75], [-2.351, 1.777, 16.761], [-10.659, -0.894, 16.748], [-7.896, 1.772, 16.752], [-13.43, 1.768, 16.758], [-5.125, 1.77, 16.753], [-2.357, 4.441, 16.76], [-10.661, 1.769, 16.752], [-7.901, -0.89, 16.748], [-13.425, -0.895, 16.757], [-6.511, 3.101, 18.793], [-3.747, 0.441, 18.796], [-12.044, -2.239, 18.801], [-9.285, 0.448, 18.804], [-0.966, 3.111, 18.807], [-9.279, 3.109, 18.802], [-6.511, 0.435, 18.791], [-0.97, 0.443, 18.808], [-12.043, 0.426, 18.806], [-3.744, 3.105, 18.793], [-7.88, -0.873, 20.84], [-5.127, 1.758, 20.854], [-13.429, -0.905, 20.843], [-10.671, 1.762, 20.879], [-2.367, 4.444, 20.847], [-7.886, 1.781, 20.847], [-5.126, -0.906, 20.854], [-13.42, 1.761, 20.88], [-10.662, -0.903, 20.843], [-2.372, 1.791, 20.84]]}, "structure_relaxed_in_r2scan": {"lattice_angstrom": [[0.0, 5.327, 0.0], [-13.841, -2.664, 0.0], [-2.836, -1.731, 36.423]], "species": ["Nb", "Nb", "Nb", "Nb", "Nb", "Pd", "Pd", "Pd", "Pd", "Pd", "Pd", "Pd", "Pd", "Pd", "Pd", "Pd", "Pd", "Pd", "Pd", "Si", "Si", "Si", "Si", "Si", "Si", "Si", "Si", "Si", "C", "C", "C", "C", "C", "C", "C", "C", "C", "Si", "Si", "Si", "Si", "Si", "Si", "Si", "Si", "Si", "C", "C", "C", "C", "C", "C", "C", "C", "C", "Si", "Si", "Si", "Si", "Si", "Si", "Si", "Si", "Si", "C", "C", "C", "C", "C", "C", "C", "C", "C", "Si", "Si", "Si", "Si", "Si", "Si", "Si", "Si", "Si", "C", "C", "C", "C", "C", "C", "C", "C", "C", "Si", "Si", "Si", "Si", "Si", "Si", "Si", "Si", "Si", "C", "C", "C", "C", "C", "C", "C", "C", "C", "Si", "Si", "Si", "Si", "Si", "Si", "Si", "Si", "Si", "C", "C", "C", "C", "C", "C", "C", "C", "C", "Si", "Si", "Si", "Si", "Si", "Si", "Si", "Si", "Si", "C", "C", "C", "C", "C", "C", "C", "C", "C", "Si", "Si", "Si", "Si", "Si", "Si", "Si", "Si", "Si", "C", "C", "C", "C", "C", "C", "C", "C", "C", "Si", "Si", "Si", "Si", "Si", "Si", "Si", "Si", "Si", "Pd", "Pd", "Pd", "Pd", "Pd", "Pd", "Pd", "Pd", "Pd", "Pd", "Pd", "Pd", "Pd", "Pd", "Pd", "Nb", "Nb", "Nb", "Nb", "Nb", "Pd", "Pd", "Pd", "Pd", "Pd", "Pd", "Pd", "Pd", "Pd", "Pd", "Pd", "Pd", "Pd", "Pd", "Pd", "Nb", "Nb", "Nb", "Nb", "Nb", "Pd", "Pd", "Pd", "Pd", "Pd", "Pd", "Pd", "Pd", "Pd", "Pd"], "cartesian_positions_angstrom": [[-0.912, 2.172, -13.65], [-3.666, -0.49, -13.65], [-11.991, 2.237, -13.635], [-6.429, 2.237, -13.628], [-9.203, -0.561, -13.547], [-6.396, -0.399, -13.528], [-12.023, -0.398, -13.531], [-9.214, 2.041, -13.496], [-3.691, 2.179, -13.432], [-0.893, 4.844, -13.423], [-7.448, 1.059, -11.325], [-11.004, 1.061, -11.322], [-4.656, 0.535, -11.312], [-13.795, 0.537, -11.304], [-1.906, 1.04, -11.332], [-2.703, 3.703, -11.327], [-11.996, -1.621, -11.178], [-6.471, 3.707, -11.175], [-9.232, 3.266, -11.167], [-3.418, 1.936, -9.759], [-1.195, 4.603, -9.756], [-4.58, 4.098, -9.769], [-0.038, 1.434, -9.764], [-5.898, 1.93, -9.749], [-12.556, 1.93, -9.746], [-9.227, 1.4, -9.702], [-10.461, -0.694, -9.689], [-8.002, -0.692, -9.688], [-3.084, 1.769, -7.894], [-1.531, 4.432, -7.892], [-4.605, 4.432, -7.896], [-0.011, 1.769, -7.893], [-6.153, 1.775, -7.881], [-12.303, 1.776, -7.878], [-9.228, 1.779, -7.849], [-10.765, -0.881, -7.843], [-7.693, -0.881, -7.842], [-3.069, 3.546, -7.259], [-1.547, 0.882, -7.258], [-4.615, 0.88, -7.255], [-13.842, 0.88, -7.253], [-6.15, 3.553, -7.25], [-12.307, -1.774, -7.249], [-9.229, 3.55, -7.224], [-7.689, 0.895, -7.228], [-10.768, 0.895, -7.227], [-1.542, 0.885, -5.359], [-12.307, -1.775, -5.352], [-13.842, 0.883, -5.356], [-9.228, -1.776, -5.335], [-10.77, 0.893, -5.338], [-6.148, 3.552, -5.353], [-7.685, 0.893, -5.339], [-3.072, 3.549, -5.36], [-4.614, 0.883, -5.357], [-13.845, -0.89, -4.726], [-10.768, -0.887, -4.721], [-12.308, 1.777, -4.722], [-7.687, -0.887, -4.722], [-9.228, 1.777, -4.717], [-4.611, 4.437, -4.727], [-6.148, 1.777, -4.723], [-1.538, 4.437, -4.728], [-3.077, 1.774, -4.728], [-13.841, -0.888, -2.836], [-10.765, -0.888, -2.836], [-12.303, 1.776, -2.836], [-7.69, -0.888, -2.836], [-9.227, 1.776, -2.836], [-4.614, 4.44, -2.836], [-6.152, 1.776, -2.836], [-1.538, 4.44, -2.836], [-3.076, 1.776, -2.836], [-12.303, 0.0, -2.205], [-9.227, 0.0, -2.205], [-10.765, 2.664, -2.205], [-6.152, 0.0, -2.205], [-7.69, 2.664, -2.205], [-3.076, 0.0, -2.205], [-4.614, 2.664, -2.205], [0.0, 0.0, -2.205], [-1.538, 2.664, -2.205], [-12.303, 0.0, -0.312], [-9.227, 0.0, -0.312], [-10.765, 2.664, -0.312], [-6.152, 0.0, -0.312], [-7.69, 2.664, -0.312], [-3.076, 0.0, -0.312], [-4.614, 2.664, -0.312], [0.0, 0.0, -0.312], [-1.538, 2.664, -0.312], [-13.841, -0.888, 0.312], [-10.765, -0.888, 0.312], [-12.303, 1.776, 0.312], [-7.69, -0.888, 0.312], [-9.227, 1.776, 0.312], [-4.614, 4.44, 0.312], [-6.152, 1.776, 0.312], [-1.538, 4.44, 0.312], [-3.076, 1.776, 0.312], [-13.841, -0.888, 2.199], [-10.765, -0.888, 2.199], [-12.303, 1.776, 2.199], [-7.69, -0.888, 2.199], [-9.227, 1.776, 2.199], [-4.614, 4.44, 2.199], [-6.152, 1.776, 2.199], [-1.538, 4.44, 2.199], [-3.076, 1.776, 2.199], [-1.538, 0.888, 2.83], [-12.303, -1.776, 2.83], [-13.841, 0.888, 2.83], [-9.227, -1.776, 2.83], [-10.765, 0.888, 2.83], [-6.152, 3.552, 2.83], [-7.69, 0.888, 2.83], [-3.076, 3.552, 2.83], [-4.614, 0.888, 2.83], [-1.538, 0.882, 4.722], [-12.304, -1.782, 4.721], [-13.839, 0.882, 4.723], [-9.227, -1.782, 4.722], [-10.766, 0.881, 4.724], [-6.151, 3.546, 4.721], [-7.689, 0.882, 4.724], [-3.075, 3.546, 4.722], [-4.615, 0.882, 4.722], [-13.841, -0.896, 5.352], [-10.766, -0.897, 5.352], [-12.303, 1.77, 5.354], [-7.688, -0.897, 5.352], [-9.228, 1.77, 5.352], [-4.614, 4.432, 5.352], [-6.151, 1.771, 5.353], [-1.536, 4.433, 5.351], [-3.077, 1.769, 5.351], [-12.303, 1.764, 7.242], [-6.151, 1.765, 7.241], [-4.615, 4.426, 7.237], [-10.767, -0.905, 7.238], [-7.687, -0.903, 7.237], [-9.228, 1.764, 7.237], [-1.536, 4.426, 7.234], [-13.839, -0.903, 7.238], [-3.078, 1.762, 7.234], [-9.227, -0.015, 7.864], [-12.304, -0.012, 7.876], [-6.151, -0.011, 7.876], [-1.54, 2.648, 7.866], [-3.074, -0.016, 7.868], [-13.842, 2.648, 7.881], [-4.612, 2.65, 7.88], [-10.765, 2.645, 7.881], [-7.69, 2.646, 7.879], [-12.302, -0.015, 9.767], [-6.154, -0.013, 9.768], [-9.227, -0.018, 9.746], [-1.537, 2.642, 9.753], [-3.078, -0.021, 9.757], [-4.608, 2.648, 9.781], [-13.847, 2.645, 9.785], [-10.766, 2.645, 9.789], [-7.688, 2.646, 9.783], [-7.689, -0.896, 10.408], [-10.765, -0.896, 10.406], [-13.846, -0.905, 10.419], [-4.61, 4.422, 10.424], [-3.074, 1.75, 10.428], [-1.543, 4.41, 10.432], [-6.151, 1.746, 10.454], [-9.226, 1.738, 10.45], [-12.305, 1.74, 10.459], [-10.644, 1.765, 12.602], [-7.919, 1.74, 12.615], [-13.405, 1.9, 12.651], [-5.153, 1.912, 12.667], [-2.311, 4.356, 12.706], [-2.396, 1.692, 12.718], [-5.107, -0.754, 12.741], [-13.444, -0.766, 12.752], [-7.89, -0.923, 12.762], [-10.666, -0.898, 12.766], [-12.034, 0.474, 14.697], [-6.529, 0.472, 14.691], [-9.279, 3.118, 14.706], [-0.973, 0.466, 14.697], [-3.734, 3.128, 14.691], [-9.282, 0.502, 14.669], [-0.972, 3.144, 14.7], [-12.051, -2.218, 14.706], [-3.741, 0.474, 14.703], [-6.504, 3.114, 14.703], [-5.129, -0.87, 16.734], [-2.353, 1.803, 16.749], [-10.662, -0.866, 16.746], [-7.895, 1.798, 16.746], [-13.427, 1.794, 16.749], [-5.126, 1.794, 16.738], [-2.358, 4.465, 16.749], [-10.663, 1.796, 16.749], [-7.898, -0.864, 16.745], [-13.424, -0.87, 16.748], [-6.503, 3.12, 18.767], [-3.751, 0.462, 18.771], [-12.045, -2.219, 18.782], [-9.284, 0.471, 18.781], [-0.966, 3.134, 18.78], [-9.28, 3.139, 18.776], [-6.51, 0.456, 18.766], [-0.969, 0.471, 18.778], [-12.044, 0.443, 18.792], [-3.746, 3.126, 18.766], [-7.878, -0.85, 20.825], [-5.126, 1.774, 20.845], [-13.434, -0.888, 20.833], [-10.664, 1.782, 20.866], [-2.365, 4.473, 20.828], [-7.887, 1.807, 20.831], [-5.127, -0.89, 20.845], [-13.425, 1.781, 20.869], [-10.656, -0.887, 20.836], [-2.374, 1.816, 20.828]]}}], "notes_on_the_results": {"notes": ["the search could add or remove atoms at the chemical potentials given, as if from a reservoir, and the interface energy includes what that gained; had the two crystals been their only source, with pure elements left over, the same cells would give 1.99 J/m², or less if those elements reacted in turn"]}, "run_times": ["structure search with the learned potential PET-MAD, 2 runs (159 to 222 atoms): 497 to 909 s each on 16 vCPUs (AMD EPYC, Intel Xeon).", "r²SCAN relaxation in our DFT code (222 atoms): 519 s on 16 vCPUs (AMD EPYC).", "r²SCAN single point in our DFT code (222 atoms): 1,019 s on 16 vCPUs (AMD EPYC)."]}